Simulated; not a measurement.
{"material": "amorphous Be₀.₉Ti₀.₁O₁.₁ on Ge", "family": "amorphous insulators on silicon, germanium and other cubic channels", "design": {"channel": "Ge", "host": "Be", "guest": "Ti", "share": 0.1, "nitrogen": 0}, "what": "one periodic stack of amorphous Be₀.₉Ti₀.₁O₁.₁ and Ge(001), with two interfaces", "formula": "Be75Ti8Ge88O107", "method": "A stack is periodic, with two abrupt interfaces on Ge(001), and has no native oxide, interlayer, hydrogen or fixed charge. The insulator has just enough extra anions to take the electrons of the faces' cut bonds. The insulator was melted and quenched between the faces by the learned potential PET-MAD, with every mass set to 25 u, under restraints that keep the channel whole, its back bonds free of anions, the anions apart and the film unpolarised. Then r²SCAN relaxed it for up to about eight steps at one k-point, with the channel's inner planes held, and lined up the two sides by the potentials at their atoms. The insulator's edges are medians over 6 cells of the glass alone, which PET-MAD quenched and r²SCAN relaxed. They are from PBE0 with 1/ε∞ of exact exchange, in one snapshot of PET-MAD's zero-point and 300 K vibrations. The channel's edges are HSE06's at r²SCAN's lattice, with the valence edge raised as spin–orbit coupling raises r²SCAN's. The code is our DFT code, but for the channel's lattice and spin–orbit shift and the glass's ε∞, which are VASP's.", "check_against_measurements": {"summary": "This method failed its check, against internal photoemission from one group on 12 channels and photoemission from seven groups on silicon. Between channels, a change in the insulator's conduction edge over the channel's valence edge was 0.68 eV off (root mean square), where 0.5 was allowed and predicting no change gives 0.70. A change of insulator was 0.69 eV off for electrons, against 0.64, and 0.87 for holes, against 0.92. Without silica, both were about twice as far off as predicting no change. Against internal photoemission, the conduction edges of insulators other than silica lay 0.5 eV too low on silicon, on average, and 0.5 eV too high on germanium. Barriers for holes were 0.7 eV too high on average, and Al₂O₃'s and HfO₂'s on silicon 0.9 to 2.3 eV too high. Nine of the alloy channels weren't compared, SiGe among them. The channel's gap, which the barrier for electrons subtracts, is unchecked, as are the density, the permittivity and the bonds.", "properties": {}}, "caveats": ["The potential feels no long-range field, and it sets where the ions near the interface end up, and so the interface's dipole. Melting eight pairs again in r²SCAN moved their mean barriers by up to 0.7 eV, and the standard errors leave that out.", "A stack has a gap if r²SCAN gives it over 0.3 eV at its one k-point. The others are averaged in, and the mean is unsound if they are the majority.", "By our own rule, a cell is partly crystallised if its cations' strongest Bragg peak is over half a perfect crystal's. Glassy ones have 0.15 to 0.4 of it, and some lie between.", "The hybrid's gaps of these glasses can miss those of real films by about 2 eV either way. Silica's is 9.9 eV against a measured 8.9 (Afanas'ev and Stesmans, 2000)."], "this_stack": {"electron_barrier_ev": 1.612, "hole_barrier_ev": 4.449, "r2scan_gap_at_one_k_point_ev": 0.816}, "mean_of_all_stacks": {"electron_barrier_ev": 2.776, "hole_barrier_ev": 3.285, "percent_with_a_gap": 80.0}, "partly_crystallised": false, "strongest_bragg_peak_of_the_cations": 0.138, "mean_atom_of_the_channel_faces": {"bonds_to_insulator_anions": 2.125, "bonds_to_insulator_cations": 0.062, "bonds_along_the_face": 0.0, "share_with_under_four_bonds": 0.0}, "largest_force_left_ev_angstrom": 0.118, "quench_ps": 15.0, "structure_from_learned_potential": {"lattice_angstrom": [[11.361, 0.0, 0.0], [0.0, 11.361, 0.0], [0.0, 0.0, 30.736]], "sites_fractional": [["Ge", 0.0308, 0.036, 0.4657], ["Ge", 0.2623, 0.2533, 0.4602], ["Ge", 0.9798, 0.4841, 0.4647], ["Ge", 0.2659, 0.7881, 0.4708], ["Ge", 0.4892, 0.9945, 0.4571], ["Ge", 0.7621, 0.2878, 0.4646], ["Ge", 0.4908, 0.5076, 0.4576], ["Ge", 0.7425, 0.7618, 0.4672], ["Ge", 0.1226, 0.378, 0.4176], ["Ge", 0.3815, 0.1326, 0.4118], ["Ge", 0.1272, 0.8865, 0.4193], ["Ge", 0.3679, 0.6452, 0.4184], ["Ge", 0.6327, 0.3915, 0.4143], ["Ge", 0.8805, 0.1411, 0.4204], ["Ge", 0.6325, 0.8831, 0.4149], ["Ge", 0.8799, 0.6372, 0.421], ["Ge", 0.0026, 0.2536, 0.3701], ["Ge", 0.2523, 0.0028, 0.3699], ["Ge", 0.0055, 0.7559, 0.3729], ["Ge", 0.2508, 0.506, 0.3725], ["Ge", 0.509, 0.2589, 0.3696], ["Ge", 0.7591, 0.0101, 0.3719], ["Ge", 0.5033, 0.7551, 0.3706], ["Ge", 0.7585, 0.5138, 0.3703], ["Ge", 0.125, 0.125, 0.3234], ["Ge", 0.375, 0.375, 0.3234], ["Ge", 0.125, 0.625, 0.3234], ["Ge", 0.375, 0.875, 0.3234], ["Ge", 0.625, 0.125, 0.3234], ["Ge", 0.875, 0.375, 0.3234], ["Ge", 0.625, 0.625, 0.3234], ["Ge", 0.875, 0.875, 0.3234], ["Ge", 0.0, 0.0, 0.2772], ["Ge", 0.25, 0.25, 0.2772], ["Ge", 0.0, 0.5, 0.2772], ["Ge", 0.25, 0.75, 0.2772], ["Ge", 0.5, 0.0, 0.2772], ["Ge", 0.75, 0.25, 0.2772], ["Ge", 0.5, 0.5, 0.2772], ["Ge", 0.75, 0.75, 0.2772], ["Ge", 0.125, 0.375, 0.231], ["Ge", 0.375, 0.125, 0.231], ["Ge", 0.125, 0.875, 0.231], ["Ge", 0.375, 0.625, 0.231], ["Ge", 0.625, 0.375, 0.231], ["Ge", 0.875, 0.125, 0.231], ["Ge", 0.625, 0.875, 0.231], ["Ge", 0.875, 0.625, 0.231], ["Ge", 0.0, 0.25, 0.1848], ["Ge", 0.25, 0.0, 0.1848], ["Ge", 0.0, 0.75, 0.1848], ["Ge", 0.25, 0.5, 0.1848], ["Ge", 0.5, 0.25, 0.1848], ["Ge", 0.75, 0.0, 0.1848], ["Ge", 0.5, 0.75, 0.1848], ["Ge", 0.75, 0.5, 0.1848], ["Ge", 0.125, 0.125, 0.1386], ["Ge", 0.375, 0.375, 0.1386], ["Ge", 0.125, 0.625, 0.1386], ["Ge", 0.375, 0.875, 0.1386], ["Ge", 0.625, 0.125, 0.1386], ["Ge", 0.875, 0.375, 0.1386], ["Ge", 0.625, 0.625, 0.1386], ["Ge", 0.875, 0.875, 0.1386], ["Ge", 0.0044, 0.9999, 0.0896], ["Ge", 0.2554, 0.2425, 0.0902], ["Ge", 0.0048, 0.492, 0.0934], ["Ge", 0.2538, 0.7518, 0.0912], ["Ge", 0.5117, 0.9891, 0.0938], ["Ge", 0.7571, 0.2476, 0.0925], ["Ge", 0.5057, 0.4944, 0.0935], ["Ge", 0.7523, 0.751, 0.0918], ["Ge", 0.122, 0.363, 0.0457], ["Ge", 0.3895, 0.1108, 0.0473], ["Ge", 0.1361, 0.8785, 0.0421], ["Ge", 0.3865, 0.6215, 0.0492], ["Ge", 0.6318, 0.3727, 0.0485], ["Ge", 0.8871, 0.1345, 0.0438], ["Ge", 0.6149, 0.8552, 0.0432], ["Ge", 0.8805, 0.618, 0.0503], ["Ge", 0.0251, 0.2371, 0.9897], ["Ge", 0.2949, 0.9718, 0.9962], ["Ge", 0.0316, 0.7147, 0.0059], ["Ge", 0.2521, 0.4975, 0.0089], ["Ge", 0.5374, 0.2197, 0.0044], ["Ge", 0.7448, 0.0066, 0.0087], ["Ge", 0.4734, 0.714, 0.9831], ["Ge", 0.7529, 0.4983, 0.0035], ["Be", 0.5204, 0.9891, 0.8037], ["Be", 0.6112, 0.8798, 0.7304], ["Be", 0.705, 0.3986, 0.8622], ["Be", 0.4605, 0.29, 0.7803], ["Ti", 0.3755, 0.3986, 0.532], ["Be", 0.1139, 0.2738, 0.5932], ["O", 0.2761, 0.1007, 0.6485], ["Be", 0.0851, 0.4347, 0.7308], ["O", 0.6001, 0.6021, 0.7846], ["Be", 0.986, 0.6674, 0.7407], ["O", 0.1715, 0.1709, 0.8934], ["Be", 0.6955, 0.8197, 0.5617], ["Be", 0.6873, 0.6911, 0.9421], ["Be", 0.9282, 0.6617, 0.9129], ["O", 0.8264, 0.3539, 0.883], ["Be", 0.4554, 0.2331, 0.6755], ["Be", 0.0705, 0.4284, 0.6614], ["O", 0.31, 0.0358, 0.9428], ["O", 0.1918, 0.7789, 0.9214], ["O", 0.5593, 0.3637, 0.7572], ["Be", 0.9383, 0.7007, 0.8307], ["O", 0.6365, 0.8865, 0.6795], ["Be", 0.5288, 0.239, 0.5945], ["O", 0.343, 0.0513, 0.8589], ["Be", 0.675, 0.0199, 0.8779], ["Be", 0.3691, 0.8133, 0.7373], ["O", 0.9469, 0.1382, 0.6748], ["O", 0.1713, 0.4868, 0.6926], ["O", 0.7909, 0.7185, 0.9111], ["O", 0.6513, 0.1202, 0.9815], ["O", 0.0007, 0.534, 0.7495], ["O", 0.7307, 0.1897, 0.792], ["Be", 0.6994, 0.5979, 0.5999], ["O", 0.7969, 0.5236, 0.5748], ["O", 0.9957, 0.9654, 0.7329], ["O", 0.782, 0.9258, 0.8804], ["O", 0.4271, 0.1518, 0.772], ["Be", 0.0348, 0.2432, 0.68], ["O", 0.4137, 0.4981, 0.6511], ["Ti", 0.327, 0.4555, 0.6964], ["O", 0.1967, 0.5443, 0.8009], ["Ti", 0.2335, 0.9882, 0.6918], ["Be", 0.4045, 0.0093, 0.9034], ["Be", 0.5134, 0.6009, 0.6568], ["O", 0.0048, 0.2992, 0.9364], ["O", 0.7124, 0.1539, 0.8916], ["Be", 0.7202, 0.9573, 0.6457], ["Be", 0.1076, 0.83, 0.8853], ["O", 0.1564, 0.1202, 0.4852], ["Be", 0.6521, 0.1924, 0.8394], ["O", 0.3623, 0.891, 0.6921], ["O", 0.7381, 0.5244, 0.8513], ["Be", 0.6385, 0.1875, 0.6705], ["Be", 0.694, 0.3126, 0.7501], ["O", 0.3064, 0.2454, 0.5168], ["O", 0.4237, 0.4303, 0.8958], ["Be", 0.8745, 0.4955, 0.8614], ["O", 0.5518, 0.0108, 0.9129], ["O", 0.7244, 0.0989, 0.6394], ["Be", 0.3292, 0.9178, 0.8458], ["Be", 0.0568, 0.2468, 0.8888], ["Be", 0.7959, 0.352, 0.6749], ["O", 0.3756, 0.3958, 0.4678], ["Be", 0.688, 0.5449, 0.6737], ["Be", 0.9381, 0.0105, 0.7781], ["Be", 0.5166, 0.7777, 0.5946], ["O", 0.3378, 0.4302, 0.967], ["Be", 0.2288, 0.1319, 0.5323], ["Ti", 0.1367, 0.8717, 0.7879], ["Ti", 0.8959, 0.877, 0.9195], ["O", 0.8724, 0.3841, 0.4873], ["Be", 0.5865, 0.6268, 0.5262], ["Be", 0.4723, 0.0173, 0.5553], ["O", 0.5968, 0.3194, 0.85], ["O", 0.0299, 0.977, 0.8152], ["O", 0.8332, 0.3995, 0.9731], ["Be", 0.2537, 0.0822, 0.5981], ["O", 0.0317, 0.9534, 0.9007], ["O", 0.2007, 0.5429, 0.9064], ["Be", 0.7394, 0.7903, 0.8678], ["O", 0.0575, 0.5407, 0.5083], ["O", 0.1082, 0.3703, 0.8609], ["O", 0.3815, 0.5308, 0.7458], ["O", 0.0426, 0.3699, 0.5671], ["Be", 0.5388, 0.5047, 0.7532], ["Be", 0.8872, 0.5867, 0.6652], ["Ti", 0.2145, 0.3839, 0.8159], ["O", 0.4038, 0.856, 0.8913], ["O", 0.8092, 0.9629, 0.7862], ["O", 0.6145, 0.5165, 0.6293], ["O", 0.5877, 0.584, 0.7052], ["Ti", 0.9026, 0.4249, 0.5927], ["Be", 0.0871, 0.4857, 0.8904], ["O", 0.137, 0.3487, 0.7657], ["O", 0.3808, 0.6519, 0.9384], ["O", 0.8407, 0.3058, 0.6292], ["O", 0.9871, 0.7515, 0.8757], ["O", 0.3814, 0.898, 0.4798], ["O", 0.492, 0.529, 0.517], ["O", 0.2488, 0.7881, 0.5268], ["O", 0.6589, 0.5888, 0.9725], ["O", 0.1507, 0.6131, 0.9851], ["Be", 0.7044, 0.0504, 0.7893], ["Be", 0.0026, 0.0369, 0.8611], ["O", 0.338, 0.2921, 0.6906], ["Be", 0.1824, 0.6508, 0.9353], ["O", 0.806, 0.4842, 0.6909], ["Be", 0.7827, 0.8309, 0.7852], ["Be", 0.2397, 0.1352, 0.8536], ["O", 0.9913, 0.363, 0.7015], ["Be", 0.5152, 0.4169, 0.6232], ["O", 0.8354, 0.95, 0.967], ["Be", 0.4288, 0.3597, 0.9379], ["Be", 0.9996, 0.1013, 0.7206], ["O", 0.6915, 0.909, 0.5986], ["O", 0.1624, 0.1609, 0.5764], ["O", 0.3701, 0.8396, 0.9777], ["Be", 0.4711, 0.3729, 0.8548], ["Be", 0.3264, 0.7856, 0.927], ["Be", 0.5981, 0.6834, 0.7434], ["O", 0.5253, 0.1317, 0.6935], ["O", 0.9556, 0.5215, 0.9089], ["Be", 0.1092, 0.2102, 0.7668], ["O", 0.9559, 0.9756, 0.5087], ["O", 0.9219, 0.6951, 0.6991], ["Be", 0.6437, 0.1293, 0.5248], ["O", 0.3801, 0.3516, 0.8165], ["O", 0.7649, 0.8419, 0.5183], ["O", 0.6242, 0.6962, 0.5692], ["O", 0.603, 0.8001, 0.8675], ["O", 0.9615, 0.562, 0.8306], ["Ti", 0.7844, 0.7817, 0.6846], ["O", 0.7183, 0.7809, 0.7434], ["O", 0.8216, 0.3679, 0.7655], ["O", 0.4912, 0.7306, 0.6411], ["O", 0.7931, 0.7344, 0.8216], ["Be", 0.6087, 0.1365, 0.9299], ["Be", 0.5119, 0.0933, 0.7385], ["Be", 0.1189, 0.4659, 0.5418], ["Be", 0.3364, 0.5212, 0.9195], ["O", 0.7562, 0.0679, 0.5444], ["O", 0.1376, 0.1328, 0.9805], ["O", 0.6399, 0.6538, 0.4823], ["O", 0.2505, 0.4646, 0.5529], ["O", 0.5071, 0.2496, 0.9475], ["Be", 0.6855, 0.0494, 0.5878], ["O", 0.2667, 0.7471, 0.7598], ["Be", 0.9, 0.3987, 0.9295], ["O", 0.4338, 0.8871, 0.8119], ["Be", 0.4904, 0.8242, 0.6779], ["Be", 0.2989, 0.1035, 0.78], ["O", 0.5573, 0.1157, 0.5789], ["O", 0.3198, 0.0289, 0.5563], ["Be", 0.8307, 0.9703, 0.5246], ["Be", 0.485, 0.817, 0.8492], ["O", 0.6132, 0.0515, 0.8326], ["O", 0.9524, 0.1622, 0.8688], ["O", 0.5853, 0.7825, 0.9499], ["O", 0.7215, 0.2648, 0.7009], ["Be", 0.1975, 0.1137, 0.9365], ["Be", 0.8555, 0.2415, 0.7781], ["Be", 0.5493, 0.8651, 0.9108], ["Be", 0.8359, 0.216, 0.8837], ["O", 0.1246, 0.2982, 0.6439], ["Be", 0.2851, 0.6155, 0.7698], ["O", 0.9667, 0.741, 0.9554], ["O", 0.9667, 0.1632, 0.7673], ["O", 0.5473, 0.2843, 0.6426], ["Be", 0.8402, 0.1701, 0.6471], ["Be", 0.8929, 0.4401, 0.7325], ["O", 0.2417, 0.9868, 0.7586], ["O", 0.7657, 0.659, 0.6451], ["O", 0.2019, 0.8566, 0.8406], ["O", 0.5904, 0.9947, 0.7583], ["Be", 0.3411, 0.8854, 0.5408], ["Be", 0.9863, 0.9321, 0.6837], ["Be", 0.2252, 0.2185, 0.6723], ["O", 0.2064, 0.1792, 0.8061], ["O", 0.4633, 0.8742, 0.566], ["Be", 0.0558, 0.5729, 0.7962], ["O", 0.5038, 0.7838, 0.7315], ["O", 0.1159, 0.9162, 0.6674], ["O", 0.0251, 0.7344, 0.7835], ["O", 0.5387, 0.046, 0.5073], ["O", 0.4725, 0.3547, 0.5774], ["Be", 0.7024, 0.614, 0.8173], ["O", 0.665, 0.2524, 0.5056], ["O", 0.9794, 0.5129, 0.6357], ["O", 0.1376, 0.1648, 0.7131], ["O", 0.8589, 0.9064, 0.6633]]}, "structure_after_r2scan": {"lattice_angstrom": [[11.361, 0.0, 0.0], [0.0, 11.361, 0.0], [0.0, 0.0, 30.736]], "sites_fractional": [["Ge", 0.0177, 0.0293, 0.463], ["Ge", 0.2511, 0.2443, 0.4574], ["Ge", 0.9704, 0.479, 0.4634], ["Ge", 0.258, 0.7818, 0.4658], ["Ge", 0.4795, 0.9883, 0.4548], ["Ge", 0.7555, 0.2819, 0.4605], ["Ge", 0.4807, 0.4985, 0.4554], ["Ge", 0.7315, 0.7541, 0.4656], ["Ge", 0.1162, 0.3757, 0.4173], ["Ge", 0.3759, 0.1293, 0.4108], ["Ge", 0.1191, 0.8832, 0.4175], ["Ge", 0.3641, 0.6396, 0.4168], ["Ge", 0.6259, 0.3886, 0.413], ["Ge", 0.8744, 0.1376, 0.4183], ["Ge", 0.6267, 0.8799, 0.4142], ["Ge", 0.8746, 0.6347, 0.421], ["Ge", 0.9995, 0.2511, 0.369], ["Ge", 0.2483, 0.999, 0.3688], ["Ge", 0.0002, 0.752, 0.3713], ["Ge", 0.2473, 0.5011, 0.3713], ["Ge", 0.5047, 0.2556, 0.3684], ["Ge", 0.7554, 0.0056, 0.3705], ["Ge", 0.4999, 0.7513, 0.3695], ["Ge", 0.7549, 0.5111, 0.3698], ["Ge", 0.125, 0.125, 0.3234], ["Ge", 0.375, 0.375, 0.3234], ["Ge", 0.125, 0.625, 0.3234], ["Ge", 0.375, 0.875, 0.3234], ["Ge", 0.625, 0.125, 0.3234], ["Ge", 0.875, 0.375, 0.3234], ["Ge", 0.625, 0.625, 0.3234], ["Ge", 0.875, 0.875, 0.3234], ["Ge", 0.0, 0.0, 0.2772], ["Ge", 0.25, 0.25, 0.2772], ["Ge", 0.0, 0.5, 0.2772], ["Ge", 0.25, 0.75, 0.2772], ["Ge", 0.5, 0.0, 0.2772], ["Ge", 0.75, 0.25, 0.2772], ["Ge", 0.5, 0.5, 0.2772], ["Ge", 0.75, 0.75, 0.2772], ["Ge", 0.125, 0.375, 0.231], ["Ge", 0.375, 0.125, 0.231], ["Ge", 0.125, 0.875, 0.231], ["Ge", 0.375, 0.625, 0.231], ["Ge", 0.625, 0.375, 0.231], ["Ge", 0.875, 0.125, 0.231], ["Ge", 0.625, 0.875, 0.231], ["Ge", 0.875, 0.625, 0.231], ["Ge", 0.0, 0.25, 0.1848], ["Ge", 0.25, 0.0, 0.1848], ["Ge", 0.0, 0.75, 0.1848], ["Ge", 0.25, 0.5, 0.1848], ["Ge", 0.5, 0.25, 0.1848], ["Ge", 0.75, 0.0, 0.1848], ["Ge", 0.5, 0.75, 0.1848], ["Ge", 0.75, 0.5, 0.1848], ["Ge", 0.125, 0.125, 0.1386], ["Ge", 0.375, 0.375, 0.1386], ["Ge", 0.125, 0.625, 0.1386], ["Ge", 0.375, 0.875, 0.1386], ["Ge", 0.625, 0.125, 0.1386], ["Ge", 0.875, 0.375, 0.1386], ["Ge", 0.625, 0.625, 0.1386], ["Ge", 0.875, 0.875, 0.1386], ["Ge", 0.0019, 0.9999, 0.0895], ["Ge", 0.2522, 0.2435, 0.0904], ["Ge", 0.0023, 0.4928, 0.0933], ["Ge", 0.2507, 0.7527, 0.0911], ["Ge", 0.5091, 0.9898, 0.0931], ["Ge", 0.7554, 0.2469, 0.0926], ["Ge", 0.5038, 0.4943, 0.0937], ["Ge", 0.7496, 0.7516, 0.0914], ["Ge", 0.1132, 0.3583, 0.045], ["Ge", 0.382, 0.1096, 0.0464], ["Ge", 0.1273, 0.874, 0.0407], ["Ge", 0.3772, 0.6162, 0.0493], ["Ge", 0.626, 0.3687, 0.0483], ["Ge", 0.8779, 0.1284, 0.0428], ["Ge", 0.6055, 0.8496, 0.0424], ["Ge", 0.8734, 0.6139, 0.0492], ["Ge", 0.0138, 0.2312, 0.9897], ["Ge", 0.2835, 0.971, 0.9962], ["Ge", 0.0228, 0.7095, 0.0044], ["Ge", 0.2427, 0.4923, 0.009], ["Ge", 0.5298, 0.2157, 0.0038], ["Ge", 0.7334, 0.0002, 0.0087], ["Ge", 0.456, 0.7127, 0.9841], ["Ge", 0.746, 0.4912, 0.003], ["Be", 0.5015, 0.9709, 0.8031], ["Be", 0.588, 0.8649, 0.7287], ["Be", 0.6844, 0.3855, 0.862], ["Be", 0.4374, 0.2755, 0.7787], ["Ti", 0.3626, 0.3886, 0.5294], ["Be", 0.0951, 0.2628, 0.5915], ["O", 0.2511, 0.0846, 0.6464], ["Be", 0.0647, 0.4205, 0.7297], ["O", 0.5789, 0.587, 0.783], ["Be", 0.9643, 0.6538, 0.7398], ["O", 0.1549, 0.16, 0.8917], ["Be", 0.6806, 0.8081, 0.5599], ["Be", 0.671, 0.6783, 0.9407], ["Be", 0.9133, 0.6515, 0.9119], ["O", 0.8075, 0.3424, 0.8823], ["Be", 0.4314, 0.2171, 0.6743], ["Be", 0.0488, 0.4152, 0.6602], ["O", 0.2966, 0.0309, 0.9415], ["O", 0.1748, 0.7695, 0.9199], ["O", 0.536, 0.3487, 0.7552], ["Be", 0.9182, 0.6872, 0.8293], ["O", 0.614, 0.8722, 0.6777], ["Be", 0.5066, 0.2232, 0.5933], ["O", 0.3257, 0.0388, 0.8572], ["Be", 0.657, 0.0073, 0.8767], ["Be", 0.3453, 0.797, 0.7345], ["O", 0.9238, 0.1267, 0.6734], ["O", 0.1504, 0.4727, 0.6912], ["O", 0.7744, 0.7083, 0.9096], ["O", 0.639, 0.1123, 0.9805], ["O", 0.979, 0.52, 0.748], ["O", 0.7079, 0.1748, 0.7896], ["Be", 0.6792, 0.5842, 0.598], ["O", 0.7774, 0.5106, 0.5733], ["O", 0.9746, 0.9507, 0.731], ["O", 0.7638, 0.9137, 0.8784], ["O", 0.4032, 0.1394, 0.7695], ["Be", 0.0116, 0.2307, 0.6786], ["O", 0.3919, 0.4832, 0.649], ["Ti", 0.3056, 0.4401, 0.6946], ["O", 0.1738, 0.5289, 0.7991], ["Ti", 0.2095, 0.9717, 0.6895], ["Be", 0.3882, 0.0001, 0.9024], ["Be", 0.4913, 0.5864, 0.6545], ["O", 0.9899, 0.2883, 0.9351], ["O", 0.695, 0.1416, 0.8897], ["Be", 0.6983, 0.9439, 0.6441], ["Be", 0.0885, 0.8172, 0.8842], ["O", 0.1449, 0.1129, 0.4824], ["Be", 0.6325, 0.1789, 0.8379], ["O", 0.3386, 0.8738, 0.6893], ["O", 0.7157, 0.5118, 0.8509], ["Be", 0.6141, 0.1711, 0.6688], ["Be", 0.671, 0.2972, 0.7482], ["O", 0.2955, 0.2353, 0.5141], ["O", 0.4089, 0.4214, 0.8947], ["Be", 0.853, 0.4833, 0.8611], ["O", 0.5356, 0.9996, 0.9119], ["O", 0.7025, 0.0853, 0.6384], ["Be", 0.311, 0.9047, 0.8451], ["Be", 0.0388, 0.2342, 0.8882], ["Be", 0.7674, 0.3396, 0.6723], ["O", 0.367, 0.3866, 0.4657], ["Be", 0.6661, 0.5324, 0.6718], ["Be", 0.917, 0.996, 0.7764], ["Be", 0.4987, 0.7649, 0.5922], ["O", 0.3248, 0.423, 0.9662], ["Be", 0.2152, 0.1235, 0.5294], ["Ti", 0.1158, 0.8577, 0.7868], ["Ti", 0.8768, 0.866, 0.9188], ["O", 0.8624, 0.3778, 0.4849], ["Be", 0.5733, 0.6176, 0.5238], ["Be", 0.4556, 0.0053, 0.5532], ["O", 0.5772, 0.3053, 0.8485], ["O", 0.0087, 0.9638, 0.8136], ["O", 0.8234, 0.3875, 0.9735], ["Be", 0.2357, 0.0699, 0.5953], ["O", 0.013, 0.9401, 0.8987], ["O", 0.1857, 0.5314, 0.9055], ["Be", 0.7213, 0.7787, 0.8665], ["O", 0.0436, 0.5332, 0.5084], ["O", 0.0885, 0.3596, 0.8599], ["O", 0.3591, 0.5147, 0.7444], ["O", 0.025, 0.36, 0.5661], ["Be", 0.5158, 0.489, 0.7524], ["Be", 0.8655, 0.5734, 0.664], ["Ti", 0.1936, 0.3686, 0.8149], ["O", 0.3858, 0.8457, 0.8903], ["O", 0.7876, 0.9484, 0.784], ["O", 0.5936, 0.5022, 0.6273], ["O", 0.5651, 0.5708, 0.703], ["Ti", 0.8828, 0.4118, 0.5915], ["Be", 0.0713, 0.4739, 0.8908], ["O", 0.1144, 0.3333, 0.7646], ["O", 0.358, 0.6452, 0.9392], ["O", 0.8173, 0.2935, 0.6276], ["O", 0.9703, 0.7371, 0.8737], ["O", 0.3713, 0.8917, 0.4764], ["O", 0.4801, 0.5198, 0.515], ["O", 0.2365, 0.7765, 0.5217], ["O", 0.6505, 0.5752, 0.9707], ["O", 0.1399, 0.6065, 0.9842], ["Be", 0.6829, 0.0359, 0.7877], ["Be", 0.9828, 0.024, 0.8597], ["O", 0.3143, 0.2765, 0.6889], ["Be", 0.1781, 0.6412, 0.935], ["O", 0.7834, 0.47, 0.689], ["Be", 0.7612, 0.8162, 0.7837], ["Be", 0.2216, 0.1219, 0.852], ["O", 0.9709, 0.35, 0.7003], ["Be", 0.4942, 0.4022, 0.6212], ["O", 0.8183, 0.9447, 0.9646], ["Be", 0.4174, 0.3527, 0.9375], ["Be", 0.9774, 0.0863, 0.7184], ["O", 0.673, 0.8966, 0.5969], ["O", 0.1486, 0.1533, 0.5735], ["O", 0.3547, 0.8369, 0.9761], ["Be", 0.4521, 0.3602, 0.8538], ["Be", 0.3086, 0.7796, 0.927], ["Be", 0.5748, 0.6683, 0.7418], ["O", 0.5012, 0.1143, 0.6915], ["O", 0.9388, 0.5105, 0.9078], ["Be", 0.0863, 0.1955, 0.7654], ["O", 0.9409, 0.9701, 0.5061], ["O", 0.8988, 0.6816, 0.6982], ["Be", 0.6351, 0.1182, 0.519], ["O", 0.3593, 0.3376, 0.8157], ["O", 0.7518, 0.8333, 0.5174], ["O", 0.6083, 0.685, 0.5675], ["O", 0.5844, 0.7872, 0.8658], ["O", 0.937, 0.5478, 0.8287], ["Ti", 0.7606, 0.7672, 0.6833], ["O", 0.6943, 0.7672, 0.7421], ["O", 0.7993, 0.3522, 0.7631], ["O", 0.4706, 0.716, 0.6384], ["O", 0.7721, 0.7208, 0.8201], ["Be", 0.594, 0.1259, 0.9295], ["Be", 0.4887, 0.078, 0.7371], ["Be", 0.1033, 0.4551, 0.541], ["Be", 0.3212, 0.5105, 0.9197], ["O", 0.7391, 0.0584, 0.5436], ["O", 0.1239, 0.1252, 0.9791], ["O", 0.6278, 0.6465, 0.4803], ["O", 0.2358, 0.4507, 0.5508], ["O", 0.496, 0.2429, 0.9467], ["Be", 0.6636, 0.037, 0.5859], ["O", 0.2438, 0.731, 0.7574], ["Be", 0.8857, 0.3873, 0.9292], ["O", 0.4139, 0.8706, 0.8109], ["Be", 0.4671, 0.8086, 0.6756], ["Be", 0.2764, 0.0885, 0.7777], ["O", 0.5335, 0.0985, 0.5803], ["O", 0.3023, 0.0171, 0.5536], ["Be", 0.8167, 0.9621, 0.5233], ["Be", 0.4651, 0.8015, 0.8485], ["O", 0.593, 0.0372, 0.8313], ["O", 0.9345, 0.1505, 0.8675], ["O", 0.5674, 0.7681, 0.9475], ["O", 0.6965, 0.2508, 0.6986], ["Be", 0.1841, 0.1072, 0.9354], ["Be", 0.833, 0.2263, 0.7762], ["Be", 0.5318, 0.853, 0.9095], ["Be", 0.8183, 0.2044, 0.8827], ["O", 0.1025, 0.2839, 0.6425], ["Be", 0.262, 0.5998, 0.768], ["O", 0.9503, 0.7321, 0.9543], ["O", 0.9441, 0.148, 0.7655], ["O", 0.522, 0.2699, 0.6415], ["Be", 0.8167, 0.1582, 0.6464], ["Be", 0.871, 0.4246, 0.7305], ["O", 0.2205, 0.9716, 0.7562], ["O", 0.7442, 0.645, 0.6436], ["O", 0.1831, 0.845, 0.8391], ["O", 0.5674, 0.9795, 0.7569], ["Be", 0.3254, 0.873, 0.5378], ["Be", 0.9648, 0.9104, 0.6829], ["Be", 0.2017, 0.2026, 0.6708], ["O", 0.1852, 0.1634, 0.8044], ["O", 0.4458, 0.8613, 0.5636], ["Be", 0.0327, 0.5532, 0.7951], ["O", 0.4804, 0.769, 0.7293], ["O", 0.093, 0.8973, 0.6653], ["O", 0.0022, 0.723, 0.7818], ["O", 0.526, 0.037, 0.5062], ["O", 0.4587, 0.3409, 0.5748], ["Be", 0.6807, 0.6006, 0.8164], ["O", 0.6532, 0.2388, 0.499], ["O", 0.9576, 0.4998, 0.635], ["O", 0.1148, 0.1493, 0.7115], ["O", 0.8367, 0.8915, 0.6625]]}, "definitions": "The barrier for holes is the channel's valence edge less the insulator's, and that for electrons is the insulator's conduction edge less the channel's. By our own rule, the glass's valence edge passes over one filled level for every 20 anions, which in oxides usually puts it 0.2 to 0.7 eV under the highest, and with nitrogen can put it further. Its conduction edge passes over up to as many empty levels that are spread over fewer than ten atoms.", "run_times": ["r²SCAN and HSE06 on the channel's crystal in our DFT code (8 atoms): 44 s on 16 vCPUs (Intel Xeon).", "melt, quench and vibrations of the glass with PET-MAD, 6 runs (143 atoms): 4,485 to 5,767 s each on 4 vCPUs (AMD EPYC).", "r²SCAN relaxation of the glass in our DFT code, 6 runs (143 atoms): 129 to 551 s each on 16 vCPUs (AMD EPYC, Intel Xeon).", "levels of the glass in our DFT code, once with HSE06 and twice with dielectric-dependent PBE0, 6 runs (143 atoms): 207 to 788 s each on 16 vCPUs (AMD EPYC, Intel Xeon).", "melt and quench of the insulator on the channel with PET-MAD, 10 runs (278 atoms): 787 to 2,711 s each on 16 vCPUs (AMD EPYC, Intel Xeon).", "r²SCAN relaxation of the stack in our DFT code, 10 runs (278 atoms): 157 to 443 s each on 16 vCPUs (AMD EPYC, Intel Xeon)."]}